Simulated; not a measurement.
{"formula": "AgZn2Al", "space_group": "R-3m", "property": "electric field gradients and quadrupole couplings", "method": {"name": "r²SCAN", "program": "dft", "known_error": "In our tests on 74 crystals, 83 quadrupole couplings of various elements lay typically 10% from the measured ones, and within 25% four times in five, though small ones can be far off."}, "notes": ["The gradients are for atoms at rest. Vzz is the tensor's principal value of largest size. A coupling is the size of eQVzz/h, for the isotope's tabulated quadrupole moment Q (Stone, IAEA, INDC(NDS)-0833, 2021)."], "caution": "Some of these results are doubtful; see the notes after them.", "values": {"sites": {"Ag": {"Vzz_1e21_V_per_m2": 2.03, "asymmetry": 0.0}, "Zn": {"Vzz_1e21_V_per_m2": -3.22, "asymmetry": 0.0, "isotope": "67Zn", "quadrupole_coupling_size_MHz": 9.49, "highest_NQR_line_MHz": 2.85}, "Al": {"Vzz_1e21_V_per_m2": -0.5, "asymmetry": 0.0, "Vzz_axis": "along c", "isotope": "27Al", "quadrupole_coupling_size_MHz": 1.79, "highest_NQR_line_MHz": 0.537}}}, "structure": {"cell": {"a": 2.874, "c": 25.985}, "sites": [["Ag", "3a", 0, 0, 0], ["Zn", "6c", 0, 0, 0.2492], ["Al", "3b", 0, 0, 0.5]], "relaxed_in": "r²SCAN", "starting_structure": "a calculated one from the Alexandria database"}, "ground_state": {"method": "r²SCAN", "program": "dft", "energy_above_hull_meV_per_atom": 38, "magnetic_order": "none"}, "notes_on_the_results": {"notes": ["By Löwdin's projections, Al's p orbital along the axis of Vzz holds 1.13 electrons, and the two across it 0.78 each on average. These counts move charge from anions to cations, so they compare only between sites with like neighbours, and to about 0.03 electron. In our tests such counts followed large changes of a gradient, but not always those of about 10%.", "At Ag and Zn, a coarser mesh of k-points may change the gradient by up to a quarter, or by 0.04 × 10²¹ V/m² where it is small."]}, "run_times": {"this_property": ["r²SCAN single point with electric field gradients (4 atoms, 21,296 k-points): 18 s on 16 vCPUs (AMD EPYC).", "r²SCAN single point with electric field gradients (4 atoms, 6,272 k-points): 19 s on 4 vCPUs (AMD EPYC).", "r²SCAN single point (4 atoms, 3,456 k-points): 16 s on 4 vCPUs (AMD EPYC).", "Together these used 7.1 vCPU-minutes."]}}